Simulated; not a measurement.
{"fragment": "H", "formula": "H", "covered_by": "C*, 8 in the cell, or 7.5 a nm²", "face": "Rh(211)", "about": "Part of a network of reactions for the thermal atomic layer deposition of Rh on itself. The slab was cut from the crystal at rev-vdW-DF2's lattice (a = 3.811 Å), and is 8.4 Å thick, with its lowest 50% of atoms held. It has (111) terraces three atoms wide, between (100) steps. In rev-vdW-DF2's tests of this slab with Cl, CO and an adatom, a finer k-mesh than the energies' moved an energy of adsorption by up to 0.02 eV (1.3%), a wider cell (where the site was the same) by 0.006 eV (0.4%), and more held layers by 0.03 eV (1.7%), where the percentages are of those energies' mean size. The clean slab has no moment in rev-vdW-DF2, but r²SCAN+rVV10 has a magnetic state that is 2 meV an atom lower, which isn't used.", "method": "Plane-wave PAW DFT in our DFT code. rev-vdW-DF2 made the structures and vibrations, from starts that learned potentials proposed, and r²SCAN+rVV10, optB88-vdW and RPBE are single points on those structures. optB88-vdW is close kin to rev-vdW-DF2, so their agreement shows little. RPBE has no dispersion, so it binds large fragments too weakly, to the slab and to each other. A star marks what is adsorbed. Energies are electronic, with no zero-point energy unless they say so. PET-MAD ran with D3 dispersion. The slab is Rh72, with its lowest 36 atoms held, in a cell of 1.07 nm² by 22.5 Å, with a dipole correction. Its k-mesh is 2×2 shifted for structures and 3×3 for energies, which are extrapolated from a Gaussian smearing of 0.2 eV. Each energy had a search for lower electronic states. rev-vdW-DF2's also tested for a magnet, and the other methods have spin only where it found one. In a bond or a structure the slab's atoms are marked (s) and the layer's (l), and z is from the slab's highest atom under the layer alone. Atoms count as bonded within 1.22 times the sum of their covalent radii plus 0.1 Å, and hollows of different stacking aren't told apart. Wavenumbers are with the slab held still, so by the reduced mass the stretch of a bond to one of its atoms is too low, by up to about half where that atom is much the lighter. The layer is held still too, so the stretch of a heavy atom's bond to one of its light atoms can be several times too low. The layer's copies are spectators, and whatever the equation names is added to them. Every structure has that same count, which stay whole on the slab but are arranged anew, and its energy is taken against the layer alone, as its own search arranged it, which needn't be the lowest way. What is added can squeeze the spectators into the rest of a small cell, which can cost more than on a wide face at this coverage. Only a metal atom that is added, bare or in a complex, may bond to spectators, and not if one of its ligands is their like. Any other bond to one counts as another species, and so as another step. Whether such a layer would form, or last at a process's temperature, isn't tested here.", "the_layer_alone_in_rev-vdW-DF2": {"copies_by_their_bonds": {"C to 5 Rh": 4, "C to 3 Rh": 2, "C to 6 Rh": 1, "C to 4 Rh": 1}, "copies_under_a_slab_atom": 5, "it_rebuilds_the_face": "It moves atoms of the slab by up to about 1.4 Å."}, "known_errors": ["Against 9 binding energies of H, O and small molecules on Ru, Rh and Ir, derived from measurements, the mean absolute error was 0.33 eV (29% of the mean size) in rev-vdW-DF2, 0.49 (43%) in r²SCAN+rVV10, 0.33 (29%) in optB88-vdW and 0.29 (25%) in RPBE. In rev-vdW-DF2, all of them were too strong. RPBE's error is mostly that of NH₃ and two alkanes, which it binds too weakly or not at all. In rev-vdW-DF2, 7 differences between them of over 0.2 eV (0.61 on average) were 25% off, and 100% had the right sign. So rev-vdW-DF2 missed our pass mark (0.2 eV and 25%, with differences under 50% off and 85% right in sign). Trends between faces are barely tested. No measured case had a halogen, a precursor or a large ligand, or was on Mo or a compound.", "That check is of clean faces. Among spectators only two values were checked, water's binding among O on Ru and CO's barrier to burning among O on Rh (with 0.44 of a layer, against the measured 0.5), and the mean absolute error was 0.18 eV (20% of the mean size) in rev-vdW-DF2, 0.33 (37%) in r²SCAN+rVV10, 0.18 (21%) in optB88-vdW and 0.27 (30%) in RPBE. These are too few for a pass.", "A lower arrangement may exist. A fragment that is no step's reactant has seldom had such a start.", "Of 161 random states and tops on covered faces, a search twice as long from another seed found one lower by over 0.1 eV for 29 (18%), by 1.12 eV at most, and only a higher one for 25. It found one for 1 of the 2 that had none.", "In 14 random cases with no spin in the narrower cells, VASP's r²SCAN+rVV10 gave the saddles' heights over their two ends within 0.008 eV of this program's on average (1.0% of their mean size), and 0.04 eV at worst."], "search": "The learned potential PET-MAD relaxed 124 starts, and then 64 changes to the lowest. Some were set aside, as one of the slab's atoms left its site (2 starts); it bonded to a spectator (2 starts). Another learned potential relaxed the lowest again. DFT relaxed 5 of the proposed structures.", "reaction": "0.5 H2(g) → H*", "its_energy_eV": {"covered": {"rev-vdW-DF2": -0.6, "r²SCAN+rVV10": -0.73, "optB88-vdW": -0.55, "RPBE": -0.46, "range": "0.27 eV, 46% of their mean size (0.18 eV without RPBE)", "signs": "agree"}, "clean": {"rev-vdW-DF2": -0.56, "r²SCAN+rVV10": -0.68, "optB88-vdW": -0.52, "RPBE": -0.43}}, "rise_from_the_clean_face_eV": {"rev-vdW-DF2": -0.03, "r²SCAN+rVV10": -0.06, "optB88-vdW": -0.03, "RPBE": -0.03, "range": "0.03 eV, of values near zero (0.03 eV without RPBE)", "signs": "too near zero to tell"}, "in_rev-vdW-DF2": {"bonded": "H to 3 Rh", "bonded_on_the_clean_face": "H to 2 Rh", "bonds_to_the_slab_Å": {"H1–Rh(s)": [1.84, 1.89, 1.96]}, "bader_charge_e": -0.2, "work_function_eV": {"the_layer_alone": 5.25, "with_it": 5.29}, "wavenumbers_cm-1": "631 816 1155", "to_the_nearest_spectators_Å": ["H1–C(l) 2.75", "H1–C(l) 2.96", "H1–C(l) 3.88"], "structure_Å": "H1 0.00 0.00 0.35; Rh(s) -0.67 -0.95 -1.08; Rh(s) 1.82 0.00 -0.39; Rh(s) -0.30 1.70 -0.41; C(l) 1.45 1.68 -1.28; C(l) -0.54 -2.80 -0.47; C(l) -0.75 3.47 -1.22"}, "notes_on_the_results": {"doubts": ["H*, with the layer, moves an atom of the slab by about 1.34 Å, so it doesn't simply lie on the face as that was cut."]}, "run_times": ["a search for a fragment's layers with the learned potential PET-MAD (90 atoms): 3,652 s on 16 vCPUs (AMD EPYC).", "anneals by molecular dynamics, and relaxations with a learned potential, and not DFT (80 atoms): 82 s on one shared H100.", "relaxations with a learned potential, and not DFT, 2 runs (80 to 81 atoms): 1 s each on one shared H100.", "rev-vdW-DF2 relaxation of a slab in our DFT code, 10 runs (80 to 81 atoms): 54 to 132 s each on 16 vCPUs (AMD EPYC, Intel Xeon).", "rev-vdW-DF2 single point on a slab in our DFT code, with a search for lower electronic states, 4 runs (80 to 81 atoms): 43 to 700 s each on 16 vCPUs (AMD EPYC, Intel Xeon).", "a search for a fragment's poses with the learned potential PET-MAD (73 atoms): 53 s on 16 vCPUs (AMD EPYC).", "a search for a fragment's poses among spectators with the learned potential PET-MAD (81 atoms): 567 s on 16 vCPUs (Intel Xeon).", "r²SCAN+rVV10 single point on a slab in our DFT code, with a search for lower electronic states, 2 runs (80 to 81 atoms): 233 to 249 s each on 16 vCPUs (Intel Xeon).", "optB88-vdW single point on a slab in our DFT code, with a search for lower electronic states, 2 runs (80 to 81 atoms): 68 to 107 s each on 16 vCPUs (Intel Xeon).", "RPBE single point on a slab in our DFT code, with a search for lower electronic states, 2 runs (80 to 81 atoms): 58 to 60 s each on 16 vCPUs (AMD EPYC, Intel Xeon).", "rev-vdW-DF2 force constants of an adsorbate by finite differences in our DFT code (81 atoms): 116 s on 16 vCPUs (AMD EPYC)."]}